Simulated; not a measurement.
{"formula": "LaIrSi", "space_group": "P4/nmm", "property": "refractive index and optical absorption", "method": {"name": "r²SCAN by independent particles, moved to HSE06's gap, without excitons, local fields, phonons or spin–orbit coupling", "program": "dft", "known_error": "In our tests on 54 crystals with direct gaps over 1.2 eV, it missed the refractive index measured below the gap by 3% on average, while Abbe numbers were about a quarter too high, and absorption near the edge was often only half the measured."}, "notes": ["The onsets share the error of HSE06's gap. In our tests on nine compounds of Pd, Pt or Ir without moments, none an oxide, fluoride or chloride, HSE06 missed the measured gap by 0.3 eV on average, either way.", "Coordinates of k are in the reciprocal axes of the conventional cell.", "The remaining notes are on the crystal's structure and ground state.", "In an intermetallic compound, boride, carbide or silicide of a transition metal, the gap in r²SCAN can be too wide as well as too narrow."], "caution": "The crystal's structure or ground state is in some doubt; see the notes after the results.", "structure": {"origin_choice": 2, "cell": {"a": 4.091, "c": 7.919}, "sites": [["La", "2c", 0.25, 0.25, 0.3108], ["Ir", "2a", 0.75, 0.25, 0], ["Si", "2c", 0.25, 0.25, 0.8335]], "relaxed_in": "r²SCAN", "starting_structure": "a calculated one from the Alexandria database"}, "values": {"refractive_index_at_long_wavelengths": 5.51, "electronic_permittivity": 30.4, "refractive_index_at_589_nm": 3.13, "refractive_index_at_589_nm_by_polarisation": {"across c": 3.42, "along c": 2.64}, "birefringence_at_long_wavelengths": 0.354, "birefringence_at_589_nm": 0.785, "abbe_number": null, "onset_of_direct_absorption_at_1_per_μm_eV": 0.65, "onset_above_band_gap_eV": 0.2, "onset_of_direct_absorption_at_10_per_μm_eV": 0.86, "direct_absorption_at_589_nm_per_μm": 49, "efficiency_of_an_ideal_solar_cell_0.5_μm_thick_by_direct_absorption_percent": 11.2}, "ground_state": {"method": "r²SCAN", "program": "dft", "energy_above_hull_meV_per_atom": 81, "magnetic_order": "none"}, "notes_on_the_results": {"notes": ["Every transition is moved up by 0.21 eV, which makes the least direct gap 0.65 eV, as in HSE06. The band gap in HSE06 is 0.45 eV, and without phonons nothing is absorbed between the two.", "The transition across r²SCAN's least direct gap, at a point near k = (0.26, 0.26, 0), is allowed: its Kane energy 2|p|²/m is 1.15 eV, as a mean over polarisations (1.7 across c and 0.00 along c).", "Some polarisation reaches 1 per μm at 0.65 eV, and at 0.77 eV all of them do, a spread of 0.12 eV. By axis, it is first reached at 0.65 eV across c and 0.77 eV along c.", "Up to 8 eV, the mean ε₂, smoothed by 0.1 eV, has peaks of 47 at 1.1 eV and 19 at 2.8 eV.", "Light of 589 nm lies above the direct gap, so the index there is the real part of a complex one, which we haven't tested and which can change fast with the wavelength. The mean index doesn't rise from 656 nm to 486, where it is 3.76 and 3.74, so it has no Abbe number.", "Sunlight (AM1.5G) offers 66.8 mA/cm² above the band gap of 0.45 eV, of which a film 500 nm thick on a mirror, with no reflection at its front, absorbs 60.9 by direct transitions. With only the radiative loss of a perfect absorber with that gap, a film's efficiency would be 11.2%.", "Local fields would lower the index and the absorption most for light polarised perpendicular to its layers. In our tests on four layered semiconductors, that index less the one within the layers was 0.2 to 0.6 too high, so a large birefringence may be half the real one, and a small one many times too small or of the wrong sign. If p, d or f levels of Ir form a band edge, spin–orbit coupling mixes them, which can shrink the spread between polarisations. r²SCAN misplaces the f levels of La, so the transitions from or to them are unreliable.", "The remaining notes are on the crystal's structure and ground state.", "The crystal lies 81 meV per atom above another structure of this formula, a measured one (COD 2107015) in space group P2_13."]}, "run_times": {"this_property": ["HSE06 single point with band energies, 3 runs (6 atoms, 128 k-points): from 12 s (bands at 11 k-points) to 17 s (bands at 7 k-points) on 16 vCPUs, summing to 44 s.", "r²SCAN single point with independent-particle optics (6 atoms, 216 k-points, 92 bands, k·p interpolation between the k-points): 54 s on 4 vCPUs (Intel Xeon).", "r²SCAN single point with independent-particle optics (6 atoms, 216 k-points, 1 k-point for the optics, 43 empty bands): 19 s on 4 vCPUs (Intel Xeon).", "Together these used 17 vCPU-minutes."]}}